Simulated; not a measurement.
{"formula": "NiIr2Pt", "space_group": "I-4m2", "property": "band gap", "method": {"name": "HSE06, without phonons or spin–orbit coupling", "program": "dft", "known_error": "In our tests HSE06 closed several narrow gaps, of up to 0.3 eV, and an optical one of 0.75 eV. A zero can also be false where the real crystal has a lower symmetry."}, "notes": ["The remaining notes are on the crystal's structure and ground state.", "r²SCAN can give a metal moments that are too large, or that the real one lacks, and can choose the wrong order."], "values": {"band_gap_eV": 0.0}, "structure": {"cell": {"a": 3.798, "c": 7.566}, "sites": [["Ni", "2a", 0, 0, 0], ["Ir", "2b", 0, 0, 0.5], ["Ir", "2c", 0, 0.5, 0.25], ["Pt", "2d", 0, 0.5, 0.75]], "relaxed_in": "r²SCAN", "starting_structure": "a calculated one from the Alexandria database"}, "ground_state": {"method": "r²SCAN", "program": "dft", "energy_above_hull_meV_per_atom": 66, "band_gap_eV": 0.0, "band_gap_with_spin_orbit_eV": 0.0, "magnetic_order": "ferromagnetic"}, "notes_on_the_results": {"notes": ["Neither spin has a gap at the Fermi level in HSE06."]}, "run_times": {"this_property": ["HSE06 single point with band energies (4 atoms, 245 k-points, bands at 8 k-points, spin-polarised): 47 s on 16 vCPUs (Intel Xeon).", "HSE06 single point (4 atoms, 245 k-points, spin-polarised): 10 s on 16 vCPUs (AMD EPYC).", "Together these used 15 vCPU-minutes."]}}